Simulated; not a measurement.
{"formula": "La3CuGeSe7", "space_group": "P6_3", "property": "large polarons", "method": {"name": "r²SCAN+rVV10, by Fröhlich's model and Feynman's solution of it, from the band masses, the Born charges and the vibrations at Γ, with the response to a field in r²SCAN", "program": "dft", "known_error": "In our tests on six simple semiconductors and halides, the electrons' coupling lay within 20% of the value that follows from measurements in five (listed by Devreese, arXiv:cond-mat/0004497) and was half of it in CuCl (whose measured phonon we took from memory), and holes, edges of d or f bands and compounds of Pb, Bi or Po weren't tested."}, "notes": ["Spin–orbit coupling is left out. Where an edge is made of the levels of Se, other than s levels, it can change that carrier's mass severalfold, and the other values change with the mass.", "Masses are in electron masses, at the polar phonons' energy from each band edge, and α is the Fröhlich coupling. The model leaves out short-range forces, which can trap a carrier whatever its α.", "Here k is in the reciprocal vectors of the cell that is given.", "The remaining notes are on the crystal's structure and ground state.", "r²SCAN+rVV10 puts Cu's and Ag's filled d levels too high, so such a compound's gap is typically 0.6 to 1.1 eV too narrow, and can close."], "values": {"electron_frohlich_coupling": 1.19, "electron_polaron_binding_meV": 27, "electron_polaron_mass_m_e": 0.76, "hole_frohlich_coupling": 1.56, "hole_polaron_binding_meV": 35, "hole_polaron_mass_m_e": 1.3, "mean_longitudinal_polar_phonon_meV": 22}, "structure": {"cell": {"a": 10.718, "c": 6.154}, "sites": [["La", "6c", 0.1306, 0.3562, 0], ["Cu", "2a", 0, 0, 0.0274], ["Ge", "2b", "1/3", "2/3", 0.4147], ["Se", "2b", "1/3", "2/3", 0.7924], ["Se", "6c", 0.0926, 0.2524, 0.5165], ["Se", "6c", 0.1006, 0.5797, 0.2644]], "relaxed_in": "r²SCAN+rVV10", "starting_structure": "a measured one from the Crystallography Open Database"}, "ground_state": {"method": "r²SCAN+rVV10", "program": "dft", "energy_above_hull_meV_per_atom": 0, "magnetic_order": "none"}, "notes_on_the_results": {"notes": ["ε∞ is 7.98 and ε₀ is 15.5, and 1/ε∞ − 1/ε₀, as a mean over directions, is 0.0607. The longitudinal polar modes that screen most lie between 12 and 34 meV.", "Electrons, at a point near k = (0, 0, 0.35): the conductivity mass is 0.60, and α uses ⟨√m⟩² = 0.62. Summed over the polar modes, α is 1.19, and with a mean phonon of 23 meV the length √(ħ/2mω) is 16.5 Å. The polaron is bound by 27.3 meV, and its mass is 0.76.", "Holes, at a point near k = (0, 0, 0.14): the conductivity mass is 0.93, and α uses ⟨√m⟩² = 1.0. Summed over the polar modes, α is 1.56, and with a mean phonon of 22 meV the length √(ħ/2mω) is 13.0 Å. The polaron is bound by 35.3 meV, and its mass is 1.3. By direction and band, the masses run from about 0.70 to 2.6 or more, so one mass stands for them only roughly."]}, "run_times": {"this_property": ["r²SCAN+rVV10 finite-difference Γ-point phonons with their ground state (24 atoms, 45 k-points): 7.7 min on 16 vCPUs (AMD EPYC).", "r²SCAN DFPT permittivity and Born charges with their ground state (24 atoms, 45 k-points, further k-points of its own for the field's response): 56 s on 16 vCPUs (AMD EPYC).", "r²SCAN+rVV10 single point with band energies, 2 runs (24 atoms, 36 k-points, bands at 64 k-points): 57 to 59 s each on 16 vCPUs (AMD EPYC).", "r²SCAN+rVV10 single point with band energies, 2 runs (24 atoms, 36 k-points, bands at 1 k-point): 55 to 57 s each on 4 vCPUs (Intel Xeon).", "Together these used 2.9 vCPU-hours."]}}